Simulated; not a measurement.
{"formula": "HgCd7Te8", "space_group": "F-43m", "property": "core-level binding energy in X-ray photoemission", "of": {"line": "Hg 4f7/2"}, "method": {"name": "HSE06 without the valence electrons' spin–orbit coupling, with a core electron taken out of one atom in a supercell of 64 atoms, and the valence electrons relaxed (ΔSCF)", "program": "dft", "known_error": "In our tests without moments, this calculation in HSE06 put 15 measured lines of elements past Ti too low by 0.4 to 2.8 eV, so only differences between one element's crystals should be set against measurements."}, "notes": ["The hole leaves the supercell charged. The DFT code adds 0.19 eV for its periodic images, with the electrons' permittivity of 8.1 that it gives in r²SCAN.", "Counted from the valence band's top, an energy tells as much of that top as of the atom's charge, and a spectrum that is counted from the Fermi level would lie higher.", "If the valence band's top is mainly of the p states of Te, spin–orbit coupling would raise it, and the energy with it, by tenths of an eV.", "The energies are the calculation's own, with no measured line to set their scale. In the supercell, the DFT code's search for a lower state of the electrons was off. Satellites, vibrations and surfaces are left out.", "The remaining notes are on the crystal's structure and ground state.", "Without spin–orbit coupling, a narrow gap in r²SCAN+rVV10 of a compound of Sb, Te, Hg or Tl can be too wide as well as too narrow.", "With spin–orbit coupling a gap in r²SCAN+rVV10 is usually too narrow, so it needn't be nearer the real one than the gap without."], "caution": "The crystal's structure or ground state is in some doubt; see the notes after the results.", "structure": {"cell": {"a": 13.037}, "sites": [["Hg", "4a", 0, 0, 0], ["Cd", "4b", 0.5, 0.5, 0.5], ["Cd", "24g", 0.0003, 0.25, 0.25], ["Te", "16e", 0.375, 0.375, 0.375], ["Te", "16e", 0.8747, 0.8747, 0.8747]], "relaxed_in": "r²SCAN+rVV10", "starting_structure": "an ordered model of a disordered alloy, made by putting other elements into a structure from the Materials Project or the Crystallography Open Database and relaxing it with the learned potential PET-OMat"}, "values": {"binding_energy_from_the_valence_band_top_eV": 98.37, "counted_from": "the valence band's top"}, "ground_state": {"method": "r²SCAN+rVV10", "program": "dft", "energy_above_hull_meV_per_atom": 2, "magnetic_order": "none"}, "notes_on_the_results": {"notes": ["The same calculation in plain r²SCAN gives 99.64 eV. Part of that difference is the core's own, and alike in all of the element's crystals.", "The remaining notes are on the crystal's structure and ground state.", "The ground state's band edges weren't searched for again with spin–orbit coupling, so its gap with that may be too wide."]}, "run_times": {"this_property": ["HSE06 single point (16 atoms, 16 k-points): 32 s on 16 vCPUs (AMD EPYC).", "r²SCAN DFPT permittivity and Born charges with their ground state (16 atoms, 4×4×4 k-mesh, further k-points of its own for the field's response): 59 s on 16 vCPUs (AMD EPYC).", "pydefect, image-charge correction: 2 s on 4 vCPUs (AMD EPYC).", "HSE06 ΔSCF core-level binding energy from a ground state and a spin-polarised core-hole run (64 atoms, 4 k-points): 57 min on 32 vCPUs (Intel Xeon).", "r²SCAN+rVV10 single point (16 atoms, 16 k-points): 10 s on 4 vCPUs (AMD EPYC).", "r²SCAN single point (16 atoms, 16 k-points): 9 s on 4 vCPUs (AMD EPYC).", "r²SCAN ΔSCF core-level binding energy from a ground state and a spin-polarised core-hole run (64 atoms, 4 k-points): 2.0 min on 16 vCPUs (AMD EPYC).", "Together these used 31 vCPU-hours."]}}